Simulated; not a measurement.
{"formula": "Hf2NbCo", "space_group": "P4/mmm", "property": "magnetocrystalline anisotropy and orbital moments", "method": {"name": "r²SCAN with spin–orbit coupling, in the projected form, by second variation, summed by tetrahedra", "program": "dft", "known_error": "On 20 ferromagnetic metals in our tests, given their measured structures and orders, it had the measured easy direction for 16 and the anisotropy constant within a factor of two for 10, but another order can reverse its sign. r²SCAN has no unique form for spins that can tilt. On 60 random magnets with small cells, in the DFT code but with smearing, older PAW data and coarser k-meshes, the spin–orbit part in its multicollinear form, which we trust less, differed from the projected form's by a median of 21%, and had the other sign for 6. In the projected form, second variation came within 10% of self-consistent runs for 56 of the 58 of those that had both."}, "notes": ["The anisotropy is for 0 K, and includes the dipolar energy. We haven't tested the orbital moments against measurements.", "The remaining notes are on the crystal's structure and ground state.", "r²SCAN puts the magnetic metals Cr, Fe and Co too low in energy beside many of their compounds, so one that has been made can seem unstable, most of all where that element is among its competing phases.", "r²SCAN can give a metal moments that are too large, or that the real one lacks, and can choose the wrong order."], "caution": "Some of these results are doubtful; see the notes after them.", "structure": {"cell": {"a": 3.151, "c": 7.251}, "sites": [["Hf", "2g", 0, 0, 0.2793], ["Nb", "1c", 0.5, 0.5, 0], ["Co", "1d", 0.5, 0.5, 0.5]], "relaxed_in": "r²SCAN", "starting_structure": "a calculated one from the Alexandria database"}, "values": {"anisotropy_constant_MJ_per_m3": -0.3, "anisotropy_energy_meV_per_magnetic_atom": -0.14, "easy_plane_at_right_angles_to": "c", "direction_is_clear_of_the_k_point_error": true, "spin_magnetisation_T": 0.15, "orbital_moments_μB": {"spins along c": {"Hf": -0.011, "Nb": -0.012, "Co": 0.06}, "spins along a": {"Hf": -0.008, "Nb": -0.009, "Co": 0.068}}}, "ground_state": {"method": "r²SCAN", "program": "dft", "energy_above_hull_meV_per_atom": 72, "magnetic_order": "ferromagnetic"}, "notes_on_the_results": {"notes": ["Spin–orbit coupling is added to the collinear state by second variation. In r²SCAN the spin moments within atomic spheres are Hf −0.06, Nb −0.08, Co 1.40 μB.", "The spins lie in the plane at right angles to c. Along c they cost 0.137 meV per magnetic atom more, so K = −0.305 MJ/m³, to within about 0.144 from the k-points and how they are summed.", "In meV per magnetic atom, the energy along a less that along c is made of −0.009 from spin–orbit coupling in second variation with smearing, −0.118 from removing the smearing and −0.009 from the dipolar fields between the atoms (without a sample's shape). Half the change in each element's spin–orbit energy is Hf +0.102, Nb −0.031, Co −0.046. That splits what two elements cause together equally between them, and would add up to the first part if second order were exact. Here the shares add up to +0.025, which is far from it, so they are at best a rough guide to which element causes the anisotropy.", "Orbital moments are means over a site's atoms, projected on orthogonalised (Löwdin) atomic orbitals, in second variation, and positive where parallel to the atom's spin.", "The anisotropy field 2|K|/M would be 5.2 T, but no field, magnetic hardness or energy product is given as a value where μ₀M is under 0.2 T.", "The elements' parts nearly cancel, so second variation may be far off a self-consistent result.", "The dipolar part is summed over the spin density of the run without spin–orbit coupling. It leaves out each atom's field on itself, taking an atom to be all the points that lie nearest to it.", "In its projected form, r²SCAN sees the spin density only along the direction that is being tested, so a tilt of the spins away from that direction has no exchange field.", "By the DFT code's own check, second variation's spin–orbit part may be off even in sign, through terms of higher order in the coupling or too coarse a k-mesh.", "The finest k-mesh has 15,552 points. The directions' energies are summed on it by tetrahedra, which have no smearing but converge more slowly with the k-mesh. The density, the spin and orbital moments and the elements' shares have a Gaussian smearing of 0.1 eV. The PAW data and the cutoff, of 561 eV, are the defaults of the DFT code."]}, "run_times": {"this_property": ["r²SCAN single point (4 atoms, 576 k-points, spin-polarised): 21 s on 4 vCPUs (Intel Xeon).", "NumPy and SciPy, dipolar sum over the spin density: 2 s on 4 vCPUs (Intel Xeon).", "r²SCAN single point with force-theorem magnetic anisotropy, continued from the converged state, 2 runs (4 atoms, 576 k-points, spin-polarised): 2.4 min (4,608-point k-mesh for the non-self-consistent bands) and 4.7 min (15,552-point k-mesh for the non-self-consistent bands) on 4 vCPUs (Intel Xeon).", "Together these used 30 vCPU-minutes."]}}